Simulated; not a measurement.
{"formula": "LaMgRh", "space_group": "Pnma", "property": "relaxed structure and formation energy", "method": {"name": "r²SCAN", "program": "dft", "known_error": "On alloys and other crystals with few anions or none in our tests, it missed measured formation enthalpies by 0.05 eV per atom and volumes by 1.5% on average. Its competing phases and elements may have used one too. Put on one zero, their energies agreed within 0.13 meV per atom in nine of ten, but about one magnetic run in fifty ended in another state."}, "notes": ["A learned potential took the relaxation's first steps, and DFT finished it. No distortion of lower symmetry was looked for, except any that an order of spins or orbitals brings, so the crystal may be unstable against one.", "The hull is built from a list of measured and predicted phases of these elements, in the same method. Most of those were relaxed by a learned potential and then loosely by DFT, which in a few left the potential's cell as it was.", "In our tests the cohesive energies of 22 transition metals missed by 0.4 eV per atom on average, and a compound carries its elements' errors in proportion.", "The states at the Fermi level are averaged over about 0.1 eV.", "A label such as La1 counts that element's sites, in the structure's order.", "The formation energy is relative to double hcp La, hcp Mg and fcc Rh."], "structure": {"cell": {"a": 7.669, "b": 4.172, "c": 16.936}, "sites": [["La", "4c", 0.0485, 0.25, 0.2196], ["La", "4c", 0.167, 0.25, 0.4387], ["Mg", "4c", 0.1335, 0.25, 0.6479], ["Mg", "4c", 0.4946, 0.25, 0.5633], ["Rh", "4c", 0.2439, 0.25, 0.0616], ["Rh", "4c", 0.2552, 0.25, 0.8138]], "relaxed_in": "r²SCAN", "before_relaxation": {"source": "a measured one from the Crystallography Open Database", "space_group": "Pnma", "cell": {"a": 7.601, "b": 4.199, "c": 17.026}, "sites": [["La", "4c", 0.0437, 0.25, 0.2181], ["La", "4c", 0.1623, 0.25, 0.4382], ["Mg", "4c", 0.1329, 0.25, 0.6487], ["Mg", "4c", 0.4971, 0.25, 0.5625], ["Rh", "4c", 0.2447, 0.25, 0.0625], ["Rh", "4c", 0.2535, 0.25, 0.8132]]}}, "values": {"formation_energy_eV_per_atom": -0.621, "energy_above_hull_meV_per_atom": 0, "cohesive_energy_eV_per_atom": 4.31, "band_gap_eV": 0.0, "states_at_fermi_level_per_eV_per_atom": 0.5, "unenhanced_sommerfeld_coefficient_mJ_per_K2_per_mol_of_atoms": 1.19, "density_g_per_cm3": 6.52, "volume_Å3_per_atom": 22.58, "magnetic_order": "none", "dimensions_of_bonding": 3, "is_polar": false, "nearest_neighbours_Å": {"Mg–Rh": 2.72, "La–Rh": 3.03}, "neighbours": {"La1": "5 Rh (2 at 3.03, 1 at 3.07 and 2 at 3.18 Å), 6 Mg (2 at 3.37, 2 at 3.39 and 2 at 3.43 Å) and 4 La (1 at 3.82 and 3 at 3.97 Å)", "La2": "5 Rh (4 at 3.03 and 1 at 3.25 Å), 6 Mg at 3.28 to 3.55 Å and 4 La (1 at 3.82, 2 at 3.90 and 1 at 3.97 Å)", "Mg1": "4 Rh (2 at 2.72, 1 at 2.96 and 1 at 2.97 Å), 1 Mg at 3.12 Å and 7 La at 3.37 to 3.55 Å", "Mg2": "4 Rh (2 at 2.77, 1 at 2.85 and 1 at 2.89 Å), 3 Mg (2 at 2.99 and 1 at 3.12 Å) and 5 La (1 at 3.28, 2 at 3.33 and 2 at 3.39 Å) [distorted cuboctahedron]", "Rh1": "5 Mg (2 at 2.72, 2 at 2.77 and 1 at 2.85 Å) and 4 La (2 at 3.03, 1 at 3.07 and 1 at 3.25 Å)", "Rh2": "3 Mg (1 at 2.89, 1 at 2.96 and 1 at 2.97 Å) and 6 La (4 at 3.03 and 2 at 3.18 Å)"}, "lowest_mixture_of_other_formulas": [{"formula": "LaMg2Rh", "space_group": "P2_1/m", "share_of_atoms": 0.667, "formation_energy_eV_per_atom": -0.478, "structure_is_from": "Alexandria"}, {"formula": "LaRh", "space_group": "P6_3/mmc", "share_of_atoms": 0.333, "formation_energy_eV_per_atom": -0.812, "structure_is_from": "Alexandria"}], "energy_above_that_mixture_meV_per_atom": -32}, "measured": ["Measured at an unlisted temperature: a = 7.601 Å, b = 4.199 Å and c = 17.026 Å (Fickenscher et al., Zeitschrift für anorganische und allgemeine Chemie 628, 667, 2002; COD 1536901). The relaxed volume is 0.3% smaller. In the measured cell, the relaxed fractional coordinates put every atom within 0.05 Å of its measured place.", "Measured: volume 22.64 Å³/atom (diffraction)."], "notes_on_the_results": {"notes": ["The relaxed crystal is itself among the listed phases, one from the Materials Project, and the Materials Project or the COD lists a sample in its space group.", "No lower state came from starting with parallel or opposed spins."]}, "run_times": {"relaxation_and_ground_state": ["r²SCAN single point (24 atoms, 16 k-points, spin-polarised): 82 s on 4 vCPUs (AMD EPYC).", "r²SCAN single point, 11 runs: from 12 s (24 atoms, 96 k-points, light settings) to 69 s (48 atoms, 48 k-points, spin-polarised, light settings) on 16 vCPUs (AMD EPYC), summing to 5.8 min.", "r²SCAN relaxation (24 atoms, 80 k-points, 6 steps): 41 s on 16 vCPUs (AMD EPYC).", "r²SCAN single point with band energies (24 atoms, 100 k-points, bands at 114 k-points): 51 s on 16 vCPUs (AMD EPYC).", "Together these used 2.1 vCPU-hours."]}}